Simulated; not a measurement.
{"formula": "Al4SbAs3", "space_group": "P-43m", "property": "barrier to an ion's migration", "of": {"ion": "Al", "charge": 3, "mechanism": "interstitial", "path": "the easiest"}, "method": {"name": "r²SCAN+rVV10 in a supercell, on paths from nudged elastic bands in the learned potential PET-MAD", "program": "The DFT code, with UPET 0.3.1 and ASE 3.30 for the paths", "known_error": "For insulators' own interstitials we have compared only four barriers with measurements, and plain r²SCAN was 0.2 to 0.4 eV too low for F in three fluorites, and 0.06 for Ag in AgBr."}, "notes": ["The barrier is the least energy, above the lowest form of one isolated interstitial, at which the hops that were found join into an endless path. The energy to make the interstitial, its binding to other defects, and zero-point motion are left out.", "The supercell has 64 atoms and repeats every 11.6 Å, with the crystal's lattice held. The interstitial is made by adding Al³⁺, against a uniform background charge, so no polaron goes with it. A real interstitial may take a lower charge than that.", "The potential's own values and the hops' lengths come from structures that the learned potential PET-MAD relaxed and DFT didn't. The potential was trained on r²SCAN, and has no notion of charge.", "The limiting hop is that of DFT's path, and needn't be the one that sets the potential's own barrier.", "Fixed settings of the search for hops, unless a run says otherwise: BFGS relaxes the defect's forms to 0.015 eV/Å or for 150 steps, whichever comes first. A band starts with 5 to 9 images between its ends, and has springs of 1 eV/Å² and the improved tangent. FIRE moves it to 0.3 eV/Å or for 25 steps, and then, with its top image climbing and looser limits for the others, to 0.04 eV/Å or for 80 steps. A band that passes a resting place is split there. A top image that hasn't settled is then moved on its own, by BFGS. A hop is given up if its ends relax to other places, if over 0.12 eV/Å is left on its top image, or if an atom jumps over 2.2 Å between images. In a larger cell BFGS relaxes each form and saddle to 0.01 eV/Å or for 110 steps, with a saddle kept from moving along its band. Any band still running 120 minutes into the search is stopped, and so is any relaxation at 180 minutes.", "Fixed settings of DFT's correction of a hop: it takes up to 10 quasi-Newton steps, which start from the potential's force constants and move no atom over 0.2 Å. They end once the next is predicted to change the energy by under 0.02 eV, or 0.06 after the last that is allowed, and that change is added. A saddle whose first forces reach 0.15 eV/Å (rms) is also tested by a step off it, if any step is left.", "The values leave out spin–orbit coupling.", "The remaining notes are on the crystal's structure and ground state.", "Without spin–orbit coupling, a narrow gap in r²SCAN+rVV10 of a compound of Sb, Te, Hg or Tl can be too wide as well as too narrow.", "With spin–orbit coupling a gap in r²SCAN+rVV10 is usually too narrow, so it needn't be nearer the real one than the gap without."], "caution": "Some of these results are doubtful; see the notes after them.", "structure": {"cell": {"a": 5.79}, "sites": [["Al", "4e", 0.2591, 0.2591, 0.2591], ["Sb", "1a", 0, 0, 0], ["As", "3c", 0, 0.5, 0.5]], "relaxed_in": "r²SCAN+rVV10", "starting_structure": "an ordered model of a disordered alloy, made by putting other elements into a structure from the Materials Project or the Crystallography Open Database and relaxing it with the learned potential PET-OMat"}, "values": {"barrier_eV": 0.79, "path_crosses_the_crystal": "in all three directions", "hops_calculated_in_DFT": [{"between": "form B and form A", "length_Å": 2.5, "direction": "along ⟨111⟩", "saddle_above_the_lowest_form_eV": 0.79}, {"between": "form A and form A", "atoms_move_by_Å": [2.54, 2.52], "saddle_above_the_lowest_form_eV": 0.97}], "energy_above_the_lowest_form_eV": {"form B": 0.0, "form A": 0.35}, "neighbours_of_the_moving_ion": {"at_the_limiting_saddle": "2 As at 2.40 Å, 1 Sb at 2.58 Å and 3 Al at 2.67 to 2.77 Å", "nearest_other_atom_there": "Sb at 3.71 Å", "nearest_As_there_had_they_not_moved": "2.36 Å"}, "by_the_learned_potential_alone": {"barrier_without_size_correction_eV": 0.83, "energies_along_the_limiting_hop_without_size_correction_eV": [0.09, 0.33, 0.74, 0.9, 0.59, 0.14, 0.0], "limiting_hop_bows_by_Å": 0.0}}, "ground_state": {"method": "r²SCAN+rVV10", "program": "dft", "energy_above_hull_meV_per_atom": 30, "magnetic_order": "none"}, "notes_on_the_results": {"notes": ["As the potential relaxes it in this supercell, without DFT, the interstitial can rest in several forms. Form A is at (0.00, 0.00, 0.50), with 4 Al at 2.69 Å, 4 As at 2.88 Å and 2 Sb at 2.96 Å. Form B, which is 0.09 eV higher, is at (0.25, 0.25, 0.75), with 3 As at 2.51 Å and 1 Sb at 2.64 Å. Form C, which is 0.59 eV higher, is at (0.50, 0.50, 0.50), with 4 Al at 2.60 Å and 6 As at 2.89 to 2.95 Å.", "The barrier isn't corrected for the strain between the defect and its periodic copies, which is often worth 0.1 eV. The potential's correction, from a cell of 256 atoms (20.1 Å), wasn't applied, since the potential is too far from r²SCAN+rVV10 here.", "On the potential's interstitial and saddle, r²SCAN+rVV10 found forces of 0.15 eV/Å (rms). Relaxing them in r²SCAN+rVV10 moved atoms by up to 0.14 Å. That took 1 step for the interstitial and 1 step for the saddle.", "In the supercell the potential has 0.83 eV for the saddle that limits its own easiest path, and on the same structures, with no atom moved, a second potential, PET-OMat, has 0.68 eV.", "The search follows a limited number of forms and hops, and can miss a lower path. Of 4 candidate hops, 3 were followed to a saddle."]}, "run_times": {"this_property": ["The learned potential PET-MAD, relaxations and nudged elastic bands for an interstitial's hops (65 atoms, at least 3 paths, minima and saddles relaxed again with 257 atoms): 1.7 min on 16 vCPUs (Intel Xeon).", "The learned potential PET-MAD, finite-difference Hessian to precondition DFT's steps, 4 runs (65 atoms): 37 to 50 s each on 4 vCPUs (Intel Xeon), summing to 2.8 min.", "r²SCAN+rVV10 single point, 13 runs (65 atoms, 1 k-point, charged cell): 14 to 22 s each on 4 vCPUs (AMD EPYC), summing to 3.9 min.", "Together these used 53 vCPU-minutes."]}}